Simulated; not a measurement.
{"title": "Infrared bands of the groups that end fluorinated rutile SnO₂(110), with 4.7 terminal F and 4.7 bridging F per nm²", "sort": "a face's ending", "surface": "fluorinated rutile SnO₂(110), with 4.7 terminal F and 4.7 bridging F per nm²", "series": [{"series": "faces that are ended with F", "what_changes": "the surface", "here": "fluorinated rutile SnO₂(110), with 4.7 terminal F and 4.7 bridging F per nm²"}], "method": {"structures": "The slab was cut from the bulk crystal, with 4 trilayers, of which the lowest 2 are held. Some of the top layer's O were each exchanged for two F, at places that were sought with the learned potential PET-MAD and ranked in r²SCAN+rVV10. Its back has the same ending, which is held too. Binding on this face changes with the number of layers. On the bare slab, split water is bound about 0.1 eV (6%) more weakly than with five or six. r²SCAN+rVV10 in our DFT code relaxed the slab. The periodic cell is 11.71 by 11.71 Å at 70°, with about 10 Å of vacuum along z. For this record each method relaxed all but the 78 held atoms again, in that same cell, by our quasi-Newton optimiser on VASP's forces, to 0.015 eV/Å unless a doubt says otherwise.", "dft": "Plane-wave PAW DFT in VASP 6.6.1, with a cutoff of 520 eV, the Γ point alone, Gaussian smearing of 0.01 eV, a dipole correction, and no spin unless a note says so. A value is r²SCAN+rVV10's unless it names another method.", "vibrations": "Each method's force constants are from central differences of its forces, at ±0.03 Å, or ±0.015 Å for an H on C, N, O, F or another H. Only the atoms whose positions are listed move: the top's ending groups, and usually the atoms that hold them. The others are held in place, and atoms that a translation of the slab relates share their constants.", "bands": "A band gathers nearby modes with one assignment, and gives their summed intensity and their mean wavenumber, weighted by the intensities of r²SCAN+rVV10's modes. Another method's modes, and those with every moving H replaced by D, are matched by overlap, and left out where that is poor. Modes under 300 cm⁻¹ aren't given, nor the slab's own, nor most that are dark because like groups move out of phase. A band's coupling is the kinetic energy that the held neighbours would have as free masses, as a share of its own. It's stated from 4%, where the band is less sure, and the band is left out from 8%, or from 30% for a ligand's own motion. Some that are given still lie among the slab's own phonons, and would mix with them.", "assignments": "Our code makes the assignments, by each bond's share of the potential energy and the bends' kinetic energies. Shares are rough for bends, and for bonds in a ring or a bridge, so a name with a share under half is unsure too. “On” lists a group's bonded neighbours, and a dash says nothing of a bond's order. Symmetric and antisymmetric compare a bridge's bonds to like atoms, and otherwise the like bonds of the atom that is named first. A force constant is the Cartesian one between the bond's two atoms, along the bond, and not a valence one.", "intensities": "An intensity is the usual double-harmonic one, per mole of cells, for only the named directions of the field. The normal one is from the slope of the whole cell's dipole, so it includes the slab's screening, and is that for a field in the vacuum. The in-plane one sums both directions, from PBEsol's Born charges by perturbation theory, with no dipole correction. These are rough on so few k-points, and what their sum misses zero by is taken off the slab's own heavy atoms."}, "known_errors": ["Against 27 measured bands of groups on oxides and nitrides, mostly as powders or films, r²SCAN+rVV10's wavenumbers (with anharmonicity for stretches of H, and otherwise harmonic) are a median 1.5% off, or 27 cm⁻¹, with 11 too high. 25 are within 6%, and the worst is 9% off. Of 24 differences of 20 cm⁻¹ or more between like bands, 19 have the right sign, and their median error is 60%. 2 more measured bands couldn't be matched with a calculated one. 1 hadn't finished, and couldn't turn the verdict. That missed our marks, which were a median of 2.5%, nine in ten within 6%, four signs in five, and differences to 50%.", "Intensities weren't checked on surfaces. In 21 measured bands of 8 small gases, r²SCAN+rVV10's are a median 18% off, and lie between 0.7 and 1.6 times the measured ones, which are themselves unsure by 10 to 20%.", "On 10 structures, letting one more shell of atoms move moved the bands above 1200 cm⁻¹ by a median of under 0.1% (at most 0.9%), and moved or split the lower ones by a median 0.7% (at most 7.4%). The former's intensities of over 10 km/mol changed by a median of under 1% (at most 87%).", "On 10 structures, a cutoff of 800 eV with finer grids (or on a metal a finer k-mesh and semicore shells) moved the bands above 1200 cm⁻¹ by a median 0.4% (at most 0.9%), and moved or split the lower ones by a median 0.2% (at most 2.1%). The former's intensities of over 10 km/mol changed by a median 3% (at most 25%).", "Wavenumbers are unscaled, and are for this one structure at rest, with its periodic images moving in phase. Overtones, Fermi resonances, line widths, temperature, other conformers and sites, and coupling to groups that are held are all left out."], "on_this_surface": {"moving_atoms": "Sn₁₂F₁₂", "modes_given": "12 of 72", "bands": [{"assignment": "Sn–F stretch of F on Sn", "at": "F151 F152 F153 F154 F155 F156", "modes": 6, "harmonic_per_cm": {"r²SCAN+rVV10": 659, "rev-vdW-DF2": 623, "PBEsol": 633}, "range_per_cm": [636, 659], "normal_intensity_km_per_mol": {"r²SCAN+rVV10": 150, "rev-vdW-DF2": 120, "PBEsol": 120}, "in_plane_intensity_km_per_mol": {"PBEsol": 0.0}, "bond_Å": {"r²SCAN+rVV10": 1.904, "rev-vdW-DF2": 1.922, "PBEsol": 1.91}, "force_constant_eV_per_Å2": 23.2}, {"assignment": "symmetric Sn–F stretch of F on two Sn", "at": "F145 F146 F147 F148 F149 F150", "modes": 6, "harmonic_per_cm": {"r²SCAN+rVV10": 458, "rev-vdW-DF2": 447, "PBEsol": 450}, "range_per_cm": [438, 458], "normal_intensity_km_per_mol": {"r²SCAN+rVV10": 66, "rev-vdW-DF2": 51, "PBEsol": 51}, "in_plane_intensity_km_per_mol": {"PBEsol": 0.1}, "bond_Å": {"r²SCAN+rVV10": 2.086, "rev-vdW-DF2": 2.106, "PBEsol": 2.095}, "force_constant_eV_per_Å2": 7.1}], "strongest_left_out_for_their_coupling": ["antisymmetric Sn–F stretch of F on two Sn"], "agreement": "rev-vdW-DF2's wavenumbers lie a mean 3.9% below r²SCAN+rVV10's. PBEsol's wavenumbers lie a mean 2.8% below r²SCAN+rVV10's.", "positions_Å": "Sn133 11.79 8.25 16.72; Sn134 19.66 13.75 16.72; Sn135 14.41 10.09 16.71; Sn136 22.28 15.59 16.71; Sn137 17.04 11.92 16.71; Sn138 24.90 17.42 16.71; Sn139 7.16 0.92 16.92; Sn140 4.54 -0.91 16.92; Sn141 12.41 4.59 16.92; Sn142 15.03 6.42 16.92; Sn143 17.65 8.26 16.92; Sn144 9.78 2.76 16.92; F145 13.11 9.17 18.05; F146 20.97 14.67 18.05; F147 15.73 11.00 18.05; F148 18.35 12.84 18.05; F149 23.59 16.50 18.05; F150 10.48 7.34 18.05; F151 7.17 0.92 18.83; F152 4.55 -0.91 18.83; F153 15.03 6.42 18.83; F154 17.65 8.26 18.83; F155 12.41 4.59 18.83; F156 9.79 2.76 18.83"}, "run_times": ["r²SCAN+rVV10 relaxation in VASP, after a rough warm-up in PBEsol, 2 runs (156 atoms): 1,586 to 9,189 s each on 32 vCPUs (AMD EPYC, Intel Xeon).", "r²SCAN+rVV10 force constants and dipole derivatives by finite differences in VASP, after a rough warm-up in PBEsol, 3 runs (156 atoms): 3,408 to 6,357 s each on 32 vCPUs (AMD EPYC, Intel Xeon).", "rev-vdW-DF2 relaxation in VASP, after a rough warm-up in PBEsol, 2 runs (156 atoms): 828 to 6,766 s each on 32 vCPUs (AMD EPYC, Intel Xeon).", "rev-vdW-DF2 force constants and dipole derivatives by finite differences in VASP, after a rough warm-up in PBEsol, 3 runs (156 atoms): 1,348 to 2,437 s each on 32 vCPUs (AMD EPYC).", "PBEsol relaxation in VASP, after a rough warm-up in PBEsol, 2 runs (156 atoms): 372 to 4,995 s each on 32 vCPUs (AMD EPYC, Intel Xeon).", "PBEsol force constants and dipole derivatives by finite differences in VASP, after a rough warm-up in PBEsol, 3 runs (156 atoms): 658 to 1,424 s each on 32 vCPUs (AMD EPYC).", "PBEsol Born charges by perturbation theory in VASP, after a rough warm-up in PBEsol (156 atoms): 8,326 s on 32 vCPUs (AMD EPYC)."]}